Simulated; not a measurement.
{"material": "amorphous Ga₂₆Ge₁₂Te₆₂", "nominal_atomic_percent": {"Ga": 26.0, "Ge": 12.0, "Te": 62.0}, "how_its_cells_were_made": "A learned potential (a NEP) cooled 6 melts of about 100 atoms (starting temperature 1200 K) at 0.7 K/ps, under 0.3 GPa, and another, PET-MAD, annealed them. VASP, in r²SCAN+rVV10 without spin, then relaxed each glass's atoms and volume at 0 K. The melts were cooled under a load, which was chosen to bring six trial glasses near their measured densities. So fast a quench leaves more disorder than a real glass has, and the composition may really crystallise or unmix.", "cell": "Number 4 of 6. One cell's values scatter about the glass's.", "atoms_in_the_cell": {"Ga": 26, "Ge": 12, "Te": 62}, "structure": {"method": "A learned potential's quench, last relaxed in r²SCAN+rVV10 by our DFT code.", "cubic_cell_side_angstrom": 14.938, "positions_angstrom": {"Ga": [[4.06, 10.87, 0.03], [8.26, 12.77, 8.91], [13.7, 3.9, 4.87], [8.28, 2.45, 10.94], [1.72, 3.5, 10.2], [13.52, 6.9, 1.15], [11.26, 7.16, 6.76], [7.09, 6.42, 1.47], [0.53, 1.17, 7.25], [11.72, 12.1, 11.21], [0.14, 9.31, 14.58], [13.87, 10.53, 3.1], [10.44, 12.3, 2.67], [7.62, 5.87, 12.44], [9.24, 14.52, 5.31], [8.97, 4.81, 8.74], [13.36, 3.07, 0.96], [4.66, 7.99, 13.8], [4.59, 8.05, 2.99], [3.36, 14.82, 10.37], [7.78, 9.24, 7.37], [5.81, 1.19, 3.57], [14.33, 5.48, 7.86], [11.83, 11.74, 14.72], [4.01, 11.53, 7.8], [0.86, 1.7, 12.99]], "Ge": [[2.67, 14.8, 2.06], [10.92, 0.14, 9.27], [5.18, 9.76, 10.93], [11.52, 5.59, 11.3], [14.18, 0.1, 10.45], [4.46, 8.28, 6.65], [13.1, 14.65, 2.88], [7.05, 13.55, 1.98], [6.82, 1.25, 7.59], [7.08, 5.61, 5.1], [10.09, 5.15, 0.79], [5.09, 0.2, 14.26]], "Te": [[3.66, 10.43, 2.53], [7.26, 13.26, 6.52], [8.1, 4.15, 2.19], [7.71, 10.28, 9.83], [2.47, 9.46, 13.28], [13.49, 2.98, 7.38], [2.84, 1.74, 8.55], [8.38, 0.65, 3.02], [9.19, 6.82, 10.52], [7.22, 7.99, 3.56], [8.62, 14.73, 10.77], [11.6, 10.09, 1.85], [1.08, 0.91, 4.69], [4.96, 12.86, 9.81], [5.0, 1.29, 11.89], [0.42, 8.53, 2.17], [13.71, 10.43, 5.72], [10.69, 3.26, 10.01], [0.14, 12.64, 2.23], [2.71, 3.61, 12.71], [0.4, 4.89, 0.92], [10.09, 11.09, 12.94], [4.49, 6.33, 0.89], [4.5, 1.97, 1.24], [11.41, 3.51, 14.2], [1.31, 3.63, 4.3], [10.88, 12.34, 8.69], [6.49, 6.91, 7.55], [14.79, 0.96, 0.3], [14.23, 2.71, 11.02], [5.52, 2.69, 5.61], [9.66, 5.13, 6.21], [14.42, 11.85, 14.02], [5.27, 6.81, 11.55], [7.72, 3.42, 13.28], [7.38, 13.99, 14.35], [1.47, 10.14, 5.52], [8.77, 7.22, 14.51], [2.4, 12.69, 6.07], [12.56, 6.99, 9.12], [10.09, 9.41, 6.16], [14.07, 10.98, 11.28], [3.16, 13.39, 14.64], [1.7, 5.77, 9.0], [3.2, 9.2, 8.77], [13.63, 6.52, 5.46], [11.16, 14.09, 0.85], [9.52, 1.5, 6.99], [4.84, 13.66, 3.5], [14.28, 13.97, 8.12], [6.68, 3.59, 9.18], [12.19, 14.62, 12.03], [13.14, 7.81, 13.67], [6.3, 10.04, 13.95], [8.06, 11.33, 2.65], [3.29, 6.77, 4.9], [5.81, 10.51, 5.98], [11.44, 6.39, 2.6], [1.3, 14.23, 11.85], [12.1, 2.65, 3.25], [11.51, 13.27, 4.87], [0.53, 5.51, 13.11]]}}, "density": {"method": "The volume that VASP's r²SCAN+rVV10 gave after the learned potential's quench.", "known_error": "It was about 4% under the measured density in 32 chalcogenide glasses and films.", "g_per_cm3": 5.28}, "thermal_conductivity": {"method": "Calculated by the harmonic theory of Allen and Feldman, in r²SCAN+rVV10 without spin, by our plane-wave PAW DFT code. That relaxed the cell's atoms again at its volume, to 0.003 eV/Å, and found its force constants by perturbation theory, at 420 eV and Γ. They were interpolated to 4×4×4 wavevectors, with the long-ranged forces of the Born charges. A mode's diffusivity sums its couplings to the others by the heat flux, and we gave that sum's delta function a Gaussian's standard deviation of 0.34 meV, which is four spacings of the lower half of the modes. The modes have Bose–Einstein statistics, and the structure is frozen at every temperature. Anharmonicity, the long free paths of sound waves, any electrons' heat and a film's interfaces are left out.", "known_error": "It usually reads low, and it failed its check on changes. For about 35 chalcogenide glasses and films at room temperature, it gave a median of about 0.75 of the measured value, and 0.6 to 1.15 for eight in ten. Most bulk selenides read about 0.7, as did Ge₂Sb₂Te₅, the best-measured film, while one laboratory's films and two Te-rich glasses mostly read high. It followed the changes among bulk Ge–Ga–Se glasses, but among like tellurides it did worse than assuming none. Other temperatures are unchecked, and many such glasses soften or crystallise below 600 K.", "at_300_k_w_per_m_k": 0.142, "along_x_y_and_z_at_300_k_w_per_m_k": [0.123, 0.149, 0.152], "by_temperature_w_per_m_k": {"100 K": 0.13, "150 K": 0.137, "200 K": 0.139, "250 K": 0.141, "300 K": 0.142, "400 K": 0.142, "500 K": 0.143, "600 K": 0.143}}, "dielectric_response": {"method": "Perturbation theory in r²SCAN+rVV10 by our DFT code, on one shifted k-point, with the ions' part from the harmonic modes at Γ. One soft mode can dominate that part in a cell.", "known_error": "These weren't checked against measurements, and defect levels in a quenched cell's gap can inflate them. In 99 chalcogenide cells the electronic constant was a median 6% above that of a method in VASP, and the static one 9%. In this cell, the program warned that the k-points may be too few for this response.", "electronic_dielectric_constant": 10.9, "static_dielectric_constant": 17.8, "mean_born_charges_e": {"Ga": 2.3, "Ge": 2.34, "Te": -1.42}}, "run_times": ["r²SCAN+rVV10 relaxation, perturbation theory with a field and Allen–Feldman sums in our DFT code (100 atoms): 3,907 s on 16 vCPUs (AMD EPYC)."]}